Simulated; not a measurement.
{"formula": "La5AuSe4", "space_group": "Immm", "property": "surface energy and work function", "of": {"face": "(0 1 1)", "terminations": ["Au, with La at 0.59 Å beneath it as cut", "La, with Se at 0.60 Å, La at 1.19 Å, Se at 1.77 Å, La at 2.37 Å, Se at 2.96 Å, La at 3.54 Å and Se at 4.13 Å beneath it as cut"]}, "method": {"name": "r²SCAN+rVV10 on a slab", "program": "dft", "known_error": "In our r²SCAN tests, work functions were 0.2 eV too low on average and up to 0.7 (37 faces of 16 crystals), and five elements' mean surface energies within 21% of measurement; compounds' are untested."}, "notes": ["The surface stress is rough: in our test on one face of a metal, it went from 0.8 to 1.9 N/m with the mesh and the thickness.", "The slab's two sides differ, so its energy and stress are their means, and any pair of numbers is in the order of the terminations.", "The slab is bare and stoichiometric. A learned potential (PET-OMat) chose its cut and starting positions, from which r²SCAN+rVV10 relaxed it, with its middle held. A reconstruction may have been missed, and no other thickness was tried.", "The values leave out spin–orbit coupling."], "structure": {"cell": {"a": 4.279, "b": 6.144, "c": 21.75}, "sites": [["La", "2a", 0, 0, 0], ["La", "4i", 0, 0, 0.199], ["La", "4i", 0, 0, 0.4002], ["Au", "2d", 0.5, 0, 0.5], ["Se", "4j", 0.5, 0, 0.1011], ["Se", "4j", 0.5, 0, 0.299]], "relaxed_in": "r²SCAN+rVV10", "starting_structure": "a calculated one from the Alexandria database", "slab": {"atoms": 30, "thickness_A": 17.7, "surface_cell": {"a": 4.28, "b": 11.5, "gamma": 79.3}}}, "values": {"mean_surface_energy_J_per_m2": 1.04, "work_function_eV": [2.92, 2.59], "mean_tensile_surface_stress_averaged_over_directions_N_per_m": 0.7, "outer_atoms_move_out_from_slab_middle_A": [{"Au": -0.05}, {"La": -0.32}]}, "ground_state": {"method": "r²SCAN+rVV10", "program": "dft", "energy_above_hull_meV_per_atom": 24, "magnetic_order": "none"}, "notes_on_the_results": {"notes": ["The cut breaks 8.3 La–Se (3.07 Å) and 6.2 La–Au (3.05 to 3.07 Å) bonds per nm², for the two new faces together.", "Another cut of this face gives 1.03 J/m²."]}, "run_times": {"this_property": ["The learned potential PET-OMat, first guess at the structure, which DFT may not use (10 atoms): 8 s on 4 vCPUs (AMD EPYC).", "The learned potential PET-OMat, screening and relaxations of candidate slabs, 3 runs (at most 112 atoms): from 25 s (1 face) to 3.8 min (14 faces) on 16 vCPUs, summing to 5.2 min.", "r²SCAN+rVV10 relaxation in a fixed cell, 7 runs (cell with vacuum): from 19 s (10 atoms, 54 k-points, 5 steps) to 2.1 min (60 atoms, 18 k-points, 5 steps) on 16 vCPUs, summing to 9.2 min.", "r²SCAN+rVV10 single point, 12 runs: from 28 s (10 atoms, 702 k-points) to 2.5 min (20 atoms, 378 k-points) on 16 vCPUs, summing to 12 min.", "Together these used 7.2 vCPU-hours.", "These runs were for 7 cuts of its faces together."]}}